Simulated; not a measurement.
{"formula": "Fr2Hg3Po2", "space_group": "C2/m", "property": "optical response and colour of a metal", "method": {"name": "r²SCAN+rVV10", "program": "dft", "known_error": "In our tests on 21 metals, its reflectance near 633 nm missed the measured one by 4 percentage points in the median, but by 19 to 28 in copper, TiN and AuAl₂, and in an earlier test by 38 in VN."}, "notes": ["The spectrum is that of independent particles, without local fields or spin–orbit coupling. The free electrons' damping isn't calculated, but taken as 0.1 eV. The transitions between bands are smeared by 0.1 eV, and their lifetimes, which would smooth peaks and dips, are left out.", "A reflectance is a flat surface's at normal incidence, and the colour is that of its mirror reflection in daylight. They and ε are means over polarisations. The film is free-standing and has that mean ε, and the sunlight is AM1.5G. The sphere is far smaller than the wavelength, and a value for a range is a mean over photon energy.", "The remaining notes are on the crystal's structure and ground state.", "Nearly all the compounds of Fr and Po from which the hull is built are copies of like elements' compounds, so a missing competing phase is likelier than usual.", "The ground state's two gaps alone don't show whether spin–orbit coupling has inverted the bands."], "caution": "The crystal's structure or ground state is in some doubt; see the notes after the results.", "values": {"unscreened_plasma_energy_of_free_electrons_eV": null, "polarisation_of_plasmon_and_onset": "none, as they are those of the mean ε", "lowest_plasmon_eV": null, "interband_onset_eV": null, "reflectance_percent": {"450 nm": 31, "550 nm": 32, "633 nm": 34, "650 nm": 34}, "permittivity_at_633_nm": {"ε1": 6.6, "ε2": 8.5}, "interband_ε2": {"0.5 eV": 2.9, "0.75 eV": 3.3, "1 eV": 4.3, "1.25 eV": 6.2, "1.5 eV": 7.0, "2 eV": 8.1, "3 eV": 7.4, "5 eV": 4.6}, "colour_CIELAB": {"L*": 63, "a*": 2, "b*": 1, "C*": 2}, "sunlight_absorbed_by_an_opaque_piece_percent": 68, "daylight_through_a_10_nm_film_percent": 48, "width_of_hyperbolic_range_eV": 0.0, "absorption_of_a_small_sphere_in_water_um2_per_um3": {"400 to 700 nm": 13, "700 to 1350 nm": 3.3}, "mean_interband_ε2_from_800_to_2500_nm": 4.8}, "structure": {"cell": {"a": 14.494, "b": 4.972, "c": 8.059, "beta": 89.51}, "sites": [["Fr", "4i", 0.3618, 0, 0.2584], ["Hg", "2a", 0, 0, 0], ["Hg", "4i", 0.0697, 0, 0.3819], ["Po", "4i", 0.3474, 0, 0.759]], "relaxed_in": "r²SCAN+rVV10", "starting_structure": "a guess, made by putting other elements into another crystal's structure, with its cell estimated from like compounds, by learned potentials and a fit to DFT's volumes"}, "ground_state": {"method": "r²SCAN+rVV10", "program": "dft", "energy_above_hull_meV_per_atom": 46, "magnetic_order": "none"}, "notes_on_the_results": {"notes": ["In this method it is a semimetal, whose few free carriers depend on how the Fermi level is smeared. Their plasma energy comes out about 0.3 eV (0.5 at 40° from c, 0.3 along b and 0.1 at 40° from a), which is too rough to count as a value, and the plasmon gets none either.", "Up to 8 eV, the mean ε₂ of the transitions between bands has local peaks of 9.2 at 1.9 eV and 9.9 at 4.2 eV. It is already over 1 at 0.3 eV, the lowest energy that is looked at, so no onset is given.", "At 633 nm, by axis, ε is 5.3 + 13i along b, 6.4 + 8.2i at 20° from a and 7.9 + 4.2i at 19° from c. Depending on the polarisation, the reflectance runs from 24 to 42%, a contrast of 18 points.", "The absorption of a small sphere of it in water has no strong, clear peak between 0.5 and 5 eV, but rises to 85 μm² per μm³ by 5 eV. The sphere's plasmon needs ε₁ near −3.5 and a small ε₂.", "From 3.95 eV to 6.39 eV, ε₁ is negative for one polarisation and positive for another, and that is the widest of several such stretches. But to count as hyperbolic it has to be larger in size than ε₂ in both, and no such range is 0.05 eV wide. Within that stretch it comes nearest at 5.39 eV, where ε is −1.6 + 2.5i along b and 2.3 + 3.7i at 33° from a.", "The remaining notes are on the crystal's structure and ground state.", "The ground state's bands, in r²SCAN+rVV10, touch or overlap only slightly, and that functional can close a real gap."]}, "run_times": {"this_property": ["r²SCAN+rVV10 single point with independent-particle optics (7 atoms, 225 k-points, 76 empty bands, k·p interpolation between the k-points): 59 min on 16 vCPUs (Intel Xeon)."]}}